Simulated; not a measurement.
{"formula": "NbPd15Zn4", "space_group": "P4/mmm", "property": "electric field gradients and quadrupole couplings", "method": {"name": "r²SCAN", "program": "our DFT code", "known_error": "In our tests on 74 crystals, 83 quadrupole couplings of various elements lay typically 10% from the measured ones, and within 25% four times in five, though small ones can be far off."}, "notes": ["The gradients are for atoms at rest. Vzz is the tensor's principal value of largest size. A coupling is the size of eQVzz/h, for the isotope's tabulated quadrupole moment Q (Stone, IAEA, INDC(NDS)-0833, 2021). A site's number counts its element's sites in the structure's order."], "caution": "Some of these results are doubtful; see the notes after them.", "values": {"sites": {"Nb": {"Vzz_1e21_V_per_m2": -0.29, "asymmetry": 0.0, "Vzz_axis": "along c", "isotope": "93Nb", "quadrupole_coupling_size_MHz": 2.23, "highest_NQR_line_MHz": 0.372}, "Pd1": {"Vzz_1e21_V_per_m2": -9.79, "asymmetry": 0.0, "isotope": "105Pd", "quadrupole_coupling_size_MHz": 156, "highest_NQR_line_MHz": 46.9}, "Pd2": {"Vzz_1e21_V_per_m2": 1.17, "asymmetry": 0.34, "isotope": "105Pd", "quadrupole_coupling_size_MHz": 18.7, "highest_NQR_line_MHz": 5.5}, "Pd3": {"Vzz_1e21_V_per_m2": -2.32, "asymmetry": 0.0, "isotope": "105Pd", "quadrupole_coupling_size_MHz": 37.0, "highest_NQR_line_MHz": 11.1}, "Pd4": {"Vzz_1e21_V_per_m2": null}, "Pd5": {"Vzz_1e21_V_per_m2": -6.76, "asymmetry": 0.02, "isotope": "105Pd", "quadrupole_coupling_size_MHz": 108, "highest_NQR_line_MHz": 32.4}, "Pd6": {"Vzz_1e21_V_per_m2": 0.76, "asymmetry": 0.25, "isotope": "105Pd", "quadrupole_coupling_size_MHz": 12.1, "highest_NQR_line_MHz": 3.59}, "Zn1": {"Vzz_1e21_V_per_m2": 0.38, "asymmetry": 0.0, "isotope": "67Zn", "quadrupole_coupling_size_MHz": 1.13, "highest_NQR_line_MHz": 0.339}, "Zn2": {"Vzz_1e21_V_per_m2": -0.11, "asymmetry": 0.0, "isotope": "67Zn", "quadrupole_coupling_size_MHz": 0.328, "highest_NQR_line_MHz": 0.098}}}, "structure": {"cell": {"a": 3.896, "c": 19.357}, "sites": [["Nb", "1a", 0, 0, 0], ["Pd", "1c", 0.5, 0.5, 0], ["Pd", "2e", 0, 0.5, 0.5], ["Pd", "2h", 0.5, 0.5, 0.201], ["Pd", "2h", 0.5, 0.5, 0.4013], ["Pd", "4i", 0, 0.5, 0.1001], ["Pd", "4i", 0, 0.5, 0.3018], ["Zn", "2g", 0, 0, 0.2043], ["Zn", "2g", 0, 0, 0.4001]], "relaxed_in": "r²SCAN", "starting_structure": "a calculated one from the Alexandria database"}, "ground_state": {"method": "r²SCAN", "program": "our DFT code", "energy_above_hull_meV_per_atom": 54, "magnetic_order": "none"}, "notes_on_the_results": {"notes": ["In 10²¹ V/m², Vzz comes out as −0.25 (asymmetry 0.00) at Pd4. That isn't given as a value, since it changes much with the k-points.", "At Nb, a coarser mesh of k-points changes the gradient by 5%.", "By Löwdin's projections, Nb's d orbitals hold 4.04 electrons, and dxy + dx²−y² − (dxz + dyz)/2 − dz² is +0.01, with z along the axis of Vzz. These counts move charge from anions to cations, so they compare only between sites with like neighbours, and to about 0.03 electron. A positive imbalance makes Vzz more positive, but uneven p orbitals, which aren't counted, often outweigh it.", "The gradient at Pd1, Pd2, Pd3, Pd5 and Pd6 is what is left of large parts that cancel. In our repeats of gradients over 0.3 × 10²¹ V/m² that passed our other checks, our DFT code's and VASP's sizes differed by over a quarter at 3 of 36 sites of Pd and 12 of 55 of Pt.", "At Pd1, Pd2, Pd3, Pd5, Pd6, Zn1 and Zn2, a coarser mesh of k-points may change the gradient by up to a quarter, or by 0.04 × 10²¹ V/m² where it is small."]}, "run_times": {"this_property": ["Our DFT code, r²SCAN single point with electric field gradients, 2 runs (20 atoms): 22 s (324 k-points) and 47 s (676 k-points) on 16 vCPUs (Intel Xeon).", "Our DFT code, r²SCAN single point (20 atoms, 864 k-points): 63 s on 16 vCPUs (Intel Xeon).", "Together these used 35 vCPU-minutes."]}}